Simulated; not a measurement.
{"material": "amorphous Si₈₉Ca₁₁ oxynitride with 52% N", "nominal_atomic_percent": {"Ca": 4.4, "N": 31.2, "O": 28.8, "Si": 35.6}, "how_its_cells_were_made": "The learned potential PET-MAD-S 1.6 cooled 6 melts of about 102 atoms (starting temperature 3800 to 4300 K) at 85 to 94 K/ps, with its pressure corrected to DFT's, to 45% of their starting temperature, and then to 300 K in a few ps. VASP, in r²SCAN+rVV10 without spin, then relaxed each glass's atoms and volume at 0 K. Springs kept the hot anions from pairing. So fast a quench leaves more disorder than a real glass has, and the composition may really crystallise or unmix.", "cell": "Number 1 of 6. One cell's values scatter about the glass's.", "atoms_in_the_cell": {"Ca": 5, "N": 32, "O": 29, "Si": 36}, "structure": {"method": "A learned potential's quench, last relaxed in r²SCAN+rVV10 by our DFT code.", "cubic_cell_side_angstrom": 10.766, "positions_angstrom": {"Ca": [[0.05, 4.56, 7.08], [2.24, 0.13, 2.72], [9.72, 9.25, 1.83], [3.14, 7.21, 0.18], [0.27, 4.87, 10.33]], "N": [[3.09, 1.71, 7.07], [0.86, 0.63, 8.75], [2.75, 8.18, 7.41], [1.84, 10.32, 5.62], [7.3, 2.42, 9.47], [2.35, 4.24, 2.89], [9.8, 10.44, 5.94], [6.93, 10.32, 9.39], [7.99, 7.7, 9.55], [3.51, 9.22, 1.58], [4.68, 3.27, 8.77], [8.71, 5.31, 0.38], [5.25, 0.58, 0.6], [1.2, 6.48, 8.54], [3.77, 5.81, 8.97], [8.44, 8.46, 4.31], [6.54, 5.26, 9.49], [1.06, 2.35, 1.96], [5.8, 8.65, 3.27], [8.91, 1.09, 8.21], [7.9, 10.71, 1.41], [4.95, 3.38, 5.76], [6.39, 2.01, 2.82], [5.95, 1.27, 7.32], [2.87, 4.14, 0.2], [10.35, 8.85, 8.28], [5.45, 7.86, 8.57], [3.86, 6.56, 2.49], [0.55, 1.84, 6.68], [1.79, 3.62, 8.6], [6.82, 6.03, 2.85], [4.46, 9.78, 6.6]], "O": [[3.05, 5.46, 6.44], [1.42, 6.37, 1.24], [8.06, 0.46, 4.11], [1.11, 6.29, 3.8], [6.09, 8.82, 0.32], [5.65, 3.37, 0.55], [9.35, 6.07, 8.58], [9.7, 5.96, 5.3], [0.16, 3.87, 4.44], [2.54, 0.44, 0.17], [3.96, 9.76, 9.49], [9.3, 1.85, 2.41], [9.68, 3.7, 8.6], [0.1, 0.13, 0.67], [2.05, 1.94, 4.38], [8.32, 7.59, 1.9], [9.92, 2.4, 10.67], [5.09, 1.03, 4.81], [1.5, 8.96, 9.99], [8.49, 7.69, 6.79], [0.14, 8.15, 5.42], [9.51, 5.35, 2.79], [3.74, 2.1, 1.99], [7.02, 10.05, 6.09], [3.28, 8.61, 4.29], [5.02, 3.97, 3.28], [5.66, 5.63, 7.04], [0.3, 10.0, 3.44], [4.94, 6.03, 4.74]], "Si": [[4.66, 2.42, 7.27], [1.64, 2.06, 8.06], [0.31, 9.74, 5.02], [7.84, 1.07, 2.64], [8.28, 5.9, 1.85], [3.93, 10.29, 0.32], [3.09, 9.16, 5.81], [4.62, 5.07, 5.96], [8.11, 5.96, 9.76], [1.95, 1.25, 5.87], [6.1, 3.58, 9.76], [5.4, 2.62, 4.21], [5.65, 0.14, 6.09], [10.41, 1.68, 1.25], [10.53, 5.42, 4.0], [7.17, 7.79, 3.16], [2.19, 5.92, 2.58], [4.24, 8.97, 8.09], [3.23, 4.1, 9.36], [9.37, 7.57, 5.45], [5.32, 2.06, 1.46], [1.2, 10.6, 10.19], [1.04, 8.17, 8.56], [9.14, 7.71, 8.28], [9.02, 2.46, 9.28], [6.66, 10.41, 0.38], [5.2, 5.6, 3.21], [6.63, 8.65, 9.54], [1.27, 3.12, 3.53], [10.31, 0.54, 7.42], [8.31, 10.04, 5.14], [7.2, 0.97, 8.49], [2.68, 6.38, 7.77], [2.61, 3.23, 1.51], [5.41, 6.13, 8.55], [4.24, 8.32, 2.87]]}}, "density": {"method": "The volume that VASP's r²SCAN+rVV10 gave after the learned potential's quench.", "known_error": "It was 4% from the measured density (root mean square) in 45 oxide glasses and dense films.", "g_per_cm3": 2.83}, "thermal_conductivity": {"method": "Calculated by the harmonic theory of Allen and Feldman, in r²SCAN+rVV10 without spin, by our plane-wave PAW DFT code. That relaxed the cell's atoms again at its volume, to 0.003 eV/Å, and found its force constants by perturbation theory, at 500 eV and Γ. They were interpolated to 4×4×4 wavevectors, with the long-ranged forces of the Born charges. A mode's diffusivity sums its couplings to the others by the heat flux, and we gave that sum's delta function a Gaussian's standard deviation of 1.6 meV, which is four spacings of the lower half of the modes. The modes have Bose–Einstein statistics, and the structure is frozen at every temperature. Anharmonicity, the long free paths of sound waves, any electrons' heat and a film's interfaces are left out.", "known_error": "It usually reads low, and it failed its check on films. For about 55 bulk oxide glasses at room temperature, it gave a median 0.8 of the measured value, and 0.65 to 1.1 for eight in ten. About a quarter of those were measured as diffusivities, which we multiplied by our own heat capacities. For 19 oxide and nitride films the median was 0.8 too, but that range was 0.5 to 1.6, and it predicted the changes between one laboratory's films no better than assuming none. In–Zn and In–Ga–Zn oxides read 0.45 to 0.75, and no oxide of Hf or Zr could be checked. Other temperatures are nearly unchecked, and the cold values can be much lower still, as Si₃N₄'s was at 100 K.", "at_300_k_w_per_m_k": 1.14, "along_x_y_and_z_at_300_k_w_per_m_k": [1.19, 1.08, 1.16], "by_temperature_w_per_m_k": {"100 K": 0.475, "150 K": 0.725, "200 K": 0.908, "250 K": 1.04, "300 K": 1.14, "400 K": 1.28, "500 K": 1.36, "600 K": 1.42}}, "dielectric_response": {"method": "Perturbation theory in r²SCAN+rVV10 by our DFT code, on a shifted 2×2×2 mesh, with the ions' part from the harmonic modes at Γ. One soft mode can dominate that part in a cell.", "known_error": "These weren't themselves checked against measurements. In 356 oxide cells both constants were a median 2% above those of a method in VASP, whose static constant erred by about 25% against measured oxides. That one was 1.6 to 1.8 times too high for five of nine films with much La or Zr, and only 0.4 to 0.6 of the four highest measured constants, those of Nb₂O₅, SrTa₂O₆, LaLuO₃ and a bismuth borate.", "electronic_dielectric_constant": 3.26, "static_dielectric_constant": 7.78, "mean_born_charges_e": {"Ca": 2.44, "N": -2.26, "O": -1.91, "Si": 3.21}}, "run_times": ["r²SCAN+rVV10 relaxation, perturbation theory with a field and Allen–Feldman sums in our DFT code (102 atoms): 425 s on 16 vCPUs (AMD EPYC)."]}